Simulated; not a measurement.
{"formula": "NiSe2", "space_group": "Pa-3", "property": "sound speeds, the Debye temperature, and rough estimates of the thermal conductivity", "method": {"name": "Christoffel's equation for sound, starting from the crystal as relaxed in r²SCAN+D4", "program": "dft", "run_in": "r²SCAN+D4", "by_quantity": ["Debye temperature, longitudinal speed of sound, transverse speed of sound: r²SCAN+D4, from the elastic constants"], "in_general": "The elastic constants, from strained cells in the ground state's own method, give the speeds and the Debye temperature. Cahill's model gives the conductivity of a glass, and Slack's formula a rough one for the crystal, with no scattering calculated and the anharmonicity guessed from Poisson's ratio. In our test on 51 measured crystals, with r²SCAN's elastic constants, Slack's was typically off by a factor of 2.6, either way. The ground state's own program gives the stresses. Our own scripts fit the elastic constants to them, and apply the published formulas."}, "structure": {"cell": {"a": 6.002}, "sites": [["Ni", "4a", 0, 0, 0], ["Se", "8c", 0.3856, 0.3856, 0.3856]], "relaxed_in": "r²SCAN+D4", "starting_structure": "a measured one from the Crystallography Open Database"}, "values": {"longitudinal_sound_speed_of_a_polycrystal_in_km/s": 4.85, "shear_sound_speed_of_a_polycrystal_in_km/s": 2.94, "Debye_mean_of_the_sound_speeds_in_km/s": 3.25, "highest_sound_speed_in_any_direction_in_km/s": 4.9, "lowest_sound_speed_in_any_direction_in_km/s": 2.9, "acoustic_impedance_of_a_polycrystal_in_MRayl": 32.3, "Debye_temperature_from_the_elastic_constants_in_K": 369, "least_lattice_thermal_conductivity_at_300_K_by_Cahill's_model_in_W/(m_K)": 0.8, "lattice_thermal_conductivity_at_300_K_by_Slack's_formula_in_W/(m_K)": 11.2}, "notes_on_the_results": {"notes": ["Sound, from the elastic constants by the DFT code's r²SCAN+D4: in a polycrystal 4.85 km/s lengthwise and 2.94 in shear, from a bulk modulus of 80.1 GPa, a shear modulus of 57.5 GPa and a density of 6.65 g/cm³. Its acoustic impedance is 32.3 MRayl.", "The three waves' speeds in km/s are 4.90, 2.90 and 2.90 along a. Over all directions they range from 2.90 to 4.90.", "Debye temperature: 369 K, from a mean speed of 3.25 km/s, which is over the single crystal's directions and weights the slowest waves most.", "Cahill's model gives 0.80 W/(m K) at 300 K for the conductivity that its lattice would have as a glass, which is roughly the least that it could have.", "Slack's formula gives 11 W/(m K) at 300 K, for 12 atoms in the primitive cell and a Grüneisen parameter of 1.33, which is only guessed from Poisson's ratio, 0.21. No scattering of phonons was calculated.", "A scan of these strained cells with the program dftd4 found no sharp step in D4."]}, "run_times": {"this_calculation": ["r²SCAN+D4 relaxation in a fixed cell for the elastic constants, 7 runs (24 atoms, 405 k-points, spin-polarised): from 5.2 min (3 steps) to 22 min (6 steps) on 16 vCPUs (AMD EPYC), summing to 99 min.", "dftd4, D4 dispersion coefficients under strain (24 atoms): 2 s on 4 vCPUs (AMD EPYC).", "Together these used 26 vCPU-hours."]}}